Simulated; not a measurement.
{"formula": "LiAl3", "space_group": "Pm-3m", "property": "the elastic constants, and the bulk, shear and Young's moduli", "method": {"name": "small strains, starting from the crystal as relaxed in PBE+D3", "program": "our DFT code", "run_in": "PBE+D3", "as_run": ["Our DFT code strained the relaxed crystal, in PBE+D3."], "in_general": "The cell is strained slightly along each independent direction, its atoms are relaxed, and the elastic constants are read from the stresses, in the ground state's own method and magnetic order. The moduli are Hill's means for a dense polycrystal at 0 K. They say how a perfect crystal gives at first, and nothing of when it yields or breaks. Our DFT code, VASP or ABINIT gives the forces and stresses, and our own scripts fit the constants to them. Outside our DFT code they also relax the atoms, and they correct VASP's stress for its cutoff."}, "notes": ["Our DFT code strained the relaxed crystal, in PBE+D3."], "structure": {"cell": {"a": 3.963}, "sites": [["Li", "1a", 0, 0, 0], ["Al", "3c", 0, 0.5, 0.5]], "relaxed_in": "PBE+D3", "starting_structure": "a calculated one from the Materials Project"}, "values": {"bulk_modulus_in_GPa": 71, "shear_modulus_in_GPa": 50, "Young's_modulus_in_GPa": 121}, "notes_on_the_results": {"notes": ["Elastic constants in GPa (atoms relaxed under strains of about 2%): C₁₁ = 146, C₁₂ = 34.1, C₄₄ = 46.0.", "A polycrystal, by Hill's mean: bulk modulus 71.5 GPa, shear modulus 49.8 GPa, Young's modulus 121 GPa, Poisson's ratio 0.22."]}, "run_times": {"this_calculation": ["Our DFT code, PBE+D3 relaxation in a fixed cell for the elastic constants, 2 runs (4 atoms, 19×19×19 k-mesh, 1 step): 3 to 6 s each on 16 vCPUs."]}}